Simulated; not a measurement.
{"formula": "InAlN2", "space_group": "Pna2_1", "property": "barrier to an ion's migration", "of": {"ion": "N", "charge": -3, "mechanism": "vacancy", "path": "the easiest that leads in all three directions"}, "method": {"name": "r²SCAN in a supercell, on paths from nudged elastic bands in the learned potential PET-MAD", "program": "The DFT code, with UPET 0.3.1 and ASE 3.30 for the paths"}, "notes": ["The barrier is the least energy, above the lowest form of one isolated vacancy, at which the hops that were found join into one network in three directions. The energy to make the vacancy, its binding to other defects, and zero-point motion are left out.", "The supercell has 64 atoms and repeats every 10.3 Å, with the crystal's lattice held. The vacancy is made by removing N³⁻, against a uniform background charge, so no polaron goes with it. A real vacancy may take a lower charge than that.", "The potential's own figures come from structures that the learned potential PET-MAD relaxed and DFT didn't. The potential was trained on r²SCAN, and has no notion of charge.", "The limiting hop is that of DFT's path, and needn't be the one that sets the potential's own barrier.", "An element's sites are numbered in the order in which the structure lists them.", "The search follows a limited number of forms and hops, and can miss a lower path.", "Fixed settings of the search for hops, unless a run says otherwise: BFGS relaxes the defect's forms to 0.015 eV/Å or for 150 steps, whichever comes first. Each hop is first relaxed halfway along, in up to 5 of the roomiest ways past the atoms in between. Only hops that may bear on a barrier, and a few more, get a band, by one of those ways. Another way gets one only if its middle lies below that band's top, so a lower way can be missed. A band starts with 5 to 9 images between its ends, and has springs of 1 eV/Å² and the improved tangent. FIRE moves it to 0.3 eV/Å or for 25 steps, and then, with its top image climbing and looser limits for the others, to 0.04 eV/Å or for 80 steps. A band that passes a resting place is split there. A top image that hasn't settled is then moved on its own, by BFGS. A hop is given up if its ends relax to other places, if over 0.12 eV/Å is left on its top image, or if an atom jumps over 2.2 Å between images. In a larger cell BFGS relaxes each form and saddle to 0.01 eV/Å or for 110 steps, with a saddle kept from moving along its band. Any band still running 120 minutes into the search is stopped, and so is any relaxation at 180 minutes.", "Fixed settings of DFT's correction of a hop: it takes up to 10 quasi-Newton steps, which start from the potential's force constants and move no atom over 0.2 Å. They end once the next is predicted to change the energy by under 0.02 eV, or 0.06 after the last that is allowed, and that change is added. A saddle whose first forces reach 0.15 eV/Å (rms) is also tested by a step off it, if any step is left.", "The remaining notes are on the crystal's structure and ground state.", "The gap in r²SCAN is typically 20 to 30% too narrow, by our tests."], "caution": "Some of these results are doubtful; see the notes after them.", "values": {"barrier_in_all_three_directions_eV": 2.01, "hops_calculated_in_DFT": [{"between": "N1 and N1", "length_Å": 3.09, "saddle_above_the_lowest_form_eV": 1.81}, {"between": "N2 and N1", "length_Å": 3.1, "saddle_above_the_lowest_form_eV": 1.83}, {"between": "N2 and N1", "length_Å": 3.05, "saddle_above_the_lowest_form_eV": 2.01}, {"between": "N2 and N2", "length_Å": 3.17, "direction": "in the ab plane", "saddle_above_the_lowest_form_eV": 2.13}, {"between": "N2 and N1", "length_Å": 3.07, "saddle_above_the_lowest_form_eV": 2.65}, {"between": "N2 and N1", "length_Å": 3.09, "saddle_above_the_lowest_form_eV": 2.78}], "energy_above_the_lowest_form_eV": {"N2": 0.0, "N1": 0.05}, "neighbours_of_the_moving_ion": {"at_the_limiting_saddle": "1 Al at 1.81 Å and 2 In at 2.33 to 2.41 Å", "nearest_other_atom_there": "Al at 2.48 Å", "nearest_Al_there_had_they_not_moved": "1.60 Å", "nearest_Al_when_it_is_on_its_lattice_site": "2 at 1.89 Å"}, "by_the_learned_potential_alone": {"barrier_in_all_three_directions_without_size_correction_eV": 3.04, "energies_along_the_limiting_hop_without_size_correction_eV": [0.11, 0.85, 2.11, 3.03, 2.08, 0.75, 0.03], "limiting_hop_bows_by_Å": 0.5}}, "structure": {"cell": {"a": 5.714, "b": 6.646, "c": 5.359}, "sites": [["In", "4a", 0.0908, 0.1235, 0], ["Al", "4a", 0.0761, 0.6256, 0.0028], ["N", "4a", 0.0596, 0.6032, 0.3545], ["N", "4a", 0.1042, 0.147, 0.4061]], "relaxed_in": "r²SCAN", "starting_structure": "a calculated one from the Materials Project"}, "ground_state": {"method": "r²SCAN", "program": "dft", "energy_above_hull_meV_per_atom": 14, "magnetic_order": "none"}, "notes_on_the_results": {"notes": ["As the potential relaxes it in this supercell, without DFT, the vacancy is lowest at N1. It is 0.08 eV higher at N2.", "The potential's figures are counted from its own lowest form, which it puts 0.11 eV below the one that is lowest in r²SCAN.", "The barrier isn't corrected for the strain between the defect and its periodic copies, which is often worth 0.1 eV. The potential's correction, from a cell of 256 atoms (15.7 Å), wasn't applied, since the potential misses r²SCAN's energy for a form or saddle here by over 0.2 eV. By a sum over point charges, the charge's interaction with its copies makes the barrier too high by about 1.3 eV divided by the static permittivity, which wasn't calculated.", "On the potential's vacancy and saddle, r²SCAN found forces of 0.62 eV/Å (rms). Relaxing them in r²SCAN moved atoms by up to 0.54 Å. That took 3 steps for the vacancy and 5 steps for the saddle.", "Of 12 candidate hops, the potential has a finished band for 9. With no correction for the cell's size, it has the limiting hop's top at 3.03 eV. The lowest hops that this calculation left to the potential are one from N2 to N1, of 3.54 Å, with its top at 4.50 eV; one from N1 to N1, of 3.46 Å in the ab plane, at 4.53 eV; one from N2 to N1, of 3.52 Å, at 5.13 eV. Those with no finished band include one from N2 to N1, of 3.54 Å, whose roughly relaxed middle lies at 4.36 eV.", "The easiest path, which crosses the crystal along c, takes 1.81 eV, by a calculation that rests partly on structures which only the potential relaxed.", "The saddle that limits the potential's easiest path in the larger cell lies there at 2.77 eV, against 3.03 eV in the supercell, so the cell's size may matter more than usual. The potential's own barrier is rough, as any over 3 eV is, since a potential learns few cells that are so squeezed.", "In the supercell the potential has 3.03 eV for the saddle that limits its own easiest path, and on the same structures, with no atom moved, a second potential, PET-OMat, has 2.70 eV."]}, "run_times": {"this_property": ["The learned potential PET-MAD, relaxations and nudged elastic bands for a vacancy's hops, then single points of the smaller cell in PET-OMat (63 atoms, at least 9 paths, minima and saddles relaxed again with 255 atoms): 5.5 min on 16 vCPUs (AMD EPYC).", "The learned potential PET-MAD, finite-difference Hessian to precondition DFT's steps, 8 runs (63 atoms): 35 to 70 s each on 4 vCPUs, summing to 6.5 min.", "r²SCAN single point, 50 runs (63 atoms, 1 k-point, charged cell): 11 to 26 s each on 4 vCPUs (AMD EPYC), summing to 12 min.", "Together these used 2.7 vCPU-hours."]}}